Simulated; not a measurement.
{"material": "amorphous Si₀.₇Al₀.₃O₁.₅₉N₀.₁₈ on monolayer MoS₂", "family": "amorphous insulators on monolayer channels", "design": {"channel": "MoS2", "host": "Si", "guest": "Al", "share": 0.3, "nitrogen": 0.1}, "what": "one periodic stack of amorphous Si₀.₇Al₀.₃O₁.₅₉N₀.₁₈ and monolayer MoS₂, with two interfaces", "formula": "Al14Mo12H8N8O79S24Si33", "method": "A stack is periodic, with one perfect trigonal prismatic sheet of 12 formula units between the two faces of a film of the insulator. The film was melted and quenched alone by the learned potential PET-MAD, with every mass set to 25 u, and four hydrogens on each face, which extra anions balance (two H₂O in an oxide). Restraints kept it within 21 Å, the anions apart, and each hydrogen on an anion near its face. That potential, with D3's dispersion, laid the sheet on the film and set the stack's height. Then r²SCAN+rVV10 relaxed its atoms for up to about eight steps at Γ, and r²SCAN at one other k-point lined up the sheet and the film's middle by the potentials at their atoms. The insulator's edges are medians over 6 cells of the glass alone, which PET-MAD quenched and r²SCAN relaxed. They are from PBE0 with 1/ε∞ of exact exchange, in one snapshot of PET-MAD's zero-point and 300 K vibrations. The sheet is cut from the 2H crystal, as r²SCAN+rVV10 relaxes that. Its edges are the free sheet's in HSE06, each moved as spin–orbit coupling moves r²SCAN's. The code is our DFT code, but for the crystal, the spin–orbit shifts and the glass's ε∞, which are VASP's.", "check_against_measurements": {"summary": "This method failed its check, against 20 barriers for holes by photoemission on MoS₂ and WS₂ of one or more layers. A change of insulator was 1.31 eV off (root mean square), where 0.5 was allowed and predicting no change gives 1.28. The values were 1.0 eV off, and the worst, one each of TiO₂ and ZnO, 2.5 eV. Three changes of channel on silica were 0.95 eV off, against 0.57. Six conduction edges by internal photoemission were from 0.4 eV too low to 1.4 eV too high. These figures are from before hydrogen was tethered to the anions in the melt. The channel's gap, which the barrier for electrons subtracts, is unchecked, as are the density, the permittivity and the bonds.", "properties": {}}, "caveats": ["The barriers rest on the dipoles of the film's faces, which the potential and the assumed amount of hydrogen set, and the standard errors leave that out. The potential feels no long-range field, and nothing keeps a film unpolarised. So a stack's barriers are for the film's middle, between faces whose own can differ by 2 eV. An insulator that is grown on a sheet may meet it quite differently, and its screening of the sheet's gap isn't included.", "A stack has a gap if r²SCAN gives it over 0.3 eV at its one k-point. The others are averaged in, and the mean is unsound if they are the majority.", "By our own rule, a cell is partly crystallised if its cations' strongest Bragg peak is over half a perfect crystal's. Glassy ones have 0.15 to 0.4 of it, and some lie between.", "The hybrid's gaps of these glasses can miss those of real films by about 2 eV either way. Silica's is 9.9 eV against a measured 8.9 (Afanas'ev and Stesmans, 2000).", "The quick quench leaves defects in some films, such as molecules of water, or silicon with under four anions."], "against_photoemission": "This very pair wasn't compared. In the check's SiO₂ on monolayer MoS₂, the insulator's conduction edge over the channel's valence edge is 1.41 eV above one group's measured value. In the check's SiO₂ on multilayer MoS₂, the insulator's conduction edge over the channel's valence edge is 0.97 eV above one group's measured value. Nitrogen moves the valence edge, and this design may miss by another amount.", "this_stack": {"electron_barrier_ev": 2.45, "hole_barrier_ev": 3.543, "r2scan_gap_at_one_k_point_ev": 0.067}, "mean_of_all_stacks": {"electron_barrier_ev": 2.873, "hole_barrier_ev": 3.122, "percent_with_a_gap": 93.75}, "partly_crystallised": false, "strongest_bragg_peak_of_the_cations": 0.169, "closest_pair_across_without_hydrogen": {"atoms": "S–O", "angstrom": 3.04}, "hydrogens_on_no_anion": 0, "oxygens_with_two_or_more_hydrogens": 1, "silicons_with_under_four_anions": 5, "quench_ps": 14.4, "structure_from_learned_potential": {"lattice_angstrom": [[11.0, 0.0, 0.0], [-5.5, 9.526, 0.0], [0.0, 0.0, 27.129]], "sites_fractional": [["Mo", 0.1691, 0.6691, 0.0599], ["S", 0.8356, 0.3353, 0.0033], ["S", 0.8347, 0.3334, 0.1177], ["Mo", 0.3363, 0.0015, 0.0597], ["S", 0.0019, 0.6692, 0.0031], ["S", 0.0038, 0.6696, 0.1177], ["Mo", 0.1694, 0.1677, 0.0602], ["S", 0.836, 0.8339, 0.0033], ["S", 0.8365, 0.8355, 0.118], ["Mo", 0.3356, 0.5013, 0.0606], ["S", 0.0028, 0.1679, 0.0029], ["S", 0.0029, 0.1684, 0.1174], ["Mo", 0.5027, 0.8351, 0.0603], ["S", 0.1694, 0.5016, 0.0028], ["S", 0.1677, 0.5023, 0.1171], ["Mo", 0.5029, 0.3343, 0.0604], ["S", 0.1688, 0.0011, 0.003], ["S", 0.1707, 0.0022, 0.1174], ["Mo", 0.6695, 0.6681, 0.0609], ["S", 0.3361, 0.335, 0.0032], ["S", 0.3359, 0.3344, 0.1176], ["Mo", 0.8359, 0.0011, 0.0603], ["S", 0.503, 0.668, 0.0034], ["S", 0.5021, 0.6688, 0.1179], ["Mo", 0.6685, 0.1673, 0.06], ["S", 0.3367, 0.835, 0.0026], ["S", 0.3362, 0.8356, 0.1172], ["Mo", 0.8364, 0.5021, 0.0611], ["S", 0.503, 0.1685, 0.0026], ["S", 0.5022, 0.1668, 0.1171], ["Mo", 0.0031, 0.8353, 0.0606], ["S", 0.6709, 0.5025, 0.0039], ["S", 0.6687, 0.5011, 0.1182], ["Mo", 0.0022, 0.3345, 0.0602], ["S", 0.6691, 0.0009, 0.0029], ["S", 0.6691, 0.0019, 0.1175], ["O", 0.0861, 0.4653, 0.7475], ["O", 0.303, 0.829, 0.3833], ["O", 0.5576, 0.6625, 0.7395], ["Si", 0.5384, 0.3614, 0.3728], ["Si", 0.6459, 0.6292, 0.7799], ["Si", 0.858, 0.6335, 0.7042], ["O", 0.3974, 0.9753, 0.6856], ["O", 0.115, 0.361, 0.6478], ["O", 0.0279, 0.6021, 0.376], ["O", 0.2353, 0.3889, 0.3938], ["O", 0.3384, 0.2857, 0.2704], ["O", 0.2079, 0.7398, 0.645], ["Al", 0.4912, 0.7049, 0.4419], ["Si", 0.9649, 0.6258, 0.4763], ["Si", 0.8748, 0.3715, 0.5904], ["O", 0.3923, 0.1197, 0.594], ["O", 0.2488, 0.7461, 0.7399], ["Si", 0.7142, 0.7428, 0.5958], ["Si", 0.2689, 0.4217, 0.6242], ["O", 0.7624, 0.2726, 0.2685], ["Si", 0.5572, 0.9912, 0.3039], ["O", 0.7516, 0.4577, 0.8452], ["Si", 0.7269, 0.3708, 0.2341], ["O", 0.1354, 0.0325, 0.6353], ["O", 0.8732, 0.9547, 0.8789], ["Si", 0.4731, 0.9408, 0.3853], ["Si", 0.8805, 0.8448, 0.8412], ["Al", 0.5442, 0.206, 0.5578], ["O", 0.7818, 0.6392, 0.7525], ["O", 0.4363, 0.5378, 0.4792], ["O", 0.3186, 0.9655, 0.4818], ["O", 0.9718, 0.7128, 0.2918], ["Si", 0.3589, 0.5044, 0.36], ["Si", 0.2989, 0.1611, 0.6271], ["Al", 0.9412, 0.3191, 0.4835], ["Al", 0.4185, 0.3632, 0.4761], ["O", 0.615, 0.2294, 0.6951], ["O", 0.5202, 0.5446, 0.2414], ["O", 0.1471, 0.4454, 0.4831], ["O", 0.4848, 0.4706, 0.357], ["O", 0.7521, 0.9731, 0.4918], ["O", 0.9113, 0.4645, 0.4617], ["O", 0.8613, 0.8918, 0.6081], ["Si", 0.1365, 0.7603, 0.3893], ["O", 0.8736, 0.3483, 0.6557], ["O", 0.5593, 0.4695, 0.9], ["O", 0.4825, 0.2364, 0.8512], ["O", 0.3642, 0.1972, 0.6824], ["Al", 0.1926, 0.5351, 0.2567], ["O", 0.1321, 0.7273, 0.4559], ["Si", 0.4484, 0.1295, 0.7086], ["O", 0.9918, 0.5425, 0.5912], ["O", 0.4731, 0.0429, 0.2724], ["O", 0.06, 0.6637, 0.8082], ["O", 0.522, 0.2596, 0.3291], ["O", 0.2969, 0.5257, 0.5782], ["O", 0.5651, 0.2963, 0.2241], ["Si", 0.7488, 0.8307, 0.498], ["O", 0.952, 0.1996, 0.2893], ["Al", 0.8491, 0.0256, 0.3099], ["O", 0.0195, 0.4708, 0.2835], ["Si", 0.1209, 0.7002, 0.5957], ["Al", 0.4389, 0.1936, 0.2705], ["Si", 0.9959, 0.6099, 0.2546], ["O", 0.2744, 0.9644, 0.8406], ["Si", 0.4995, 0.6551, 0.6846], ["O", 0.7201, 0.7497, 0.8218], ["O", 0.9508, 0.9457, 0.3006], ["O", 0.8936, 0.6902, 0.4416], ["O", 0.0852, 0.8651, 0.3689], ["O", 0.4482, 0.7689, 0.6788], ["O", 0.2469, 0.4446, 0.2182], ["Al", 0.8634, 0.4542, 0.3928], ["O", 0.2142, 0.7476, 0.5472], ["Si", 0.7572, 0.6492, 0.4075], ["Al", 0.3042, 0.5488, 0.5157], ["Si", 0.329, 0.8094, 0.6881], ["Si", 0.9014, 0.3087, 0.3014], ["N", 0.858, 0.0823, 0.7483], ["O", 0.3052, 0.505, 0.303], ["Al", 0.4578, 0.1394, 0.4641], ["Al", 0.6465, 0.0388, 0.4718], ["Si", 0.8635, 0.1848, 0.3998], ["O", 0.7683, 0.2001, 0.4467], ["O", 0.7706, 0.6353, 0.5784], ["O", 0.0098, 0.5284, 0.8993], ["N", 0.8672, 0.3111, 0.3619], ["O", 0.4919, 0.2811, 0.5104], ["Si", 0.1594, 0.3243, 0.4461], ["Al", 0.9212, 0.5768, 0.8604], ["Si", 0.4283, 0.0866, 0.8239], ["O", 0.0348, 0.7943, 0.5887], ["Si", 0.9553, 0.8202, 0.328], ["O", 0.6769, 0.9651, 0.284], ["O", 0.6417, 0.7563, 0.5458], ["O", 0.5488, 0.4752, 0.8026], ["O", 0.0036, 0.9111, 0.7994], ["N", 0.9918, 0.2203, 0.4401], ["O", 0.9503, 0.7537, 0.8687], ["O", 0.2392, 0.2687, 0.4808], ["Al", 0.1058, 0.8463, 0.8258], ["O", 0.2546, 0.0425, 0.2415], ["O", 0.4457, 0.2802, 0.423], ["O", 0.746, 0.5024, 0.6712], ["N", 0.9137, 0.1812, 0.7279], ["O", 0.5669, 0.101, 0.5126], ["O", 0.291, 0.2938, 0.6057], ["Si", 0.2774, 0.8096, 0.493], ["Si", 0.0968, 0.6155, 0.7555], ["N", 0.8527, 0.5249, 0.2206], ["O", 0.3755, 0.502, 0.6699], ["Si", 0.9067, 0.7144, 0.5429], ["O", 0.3661, 0.7239, 0.4873], ["Si", 0.3581, 0.431, 0.2535], ["Si", 0.9946, 0.8885, 0.6313], ["O", 0.5438, 0.0362, 0.828], ["O", 0.8952, 0.8378, 0.5136], ["O", 0.68, 0.7239, 0.4467], ["Al", 0.0173, 0.3693, 0.6942], ["O", 0.9382, 0.7866, 0.6777], ["O", 0.548, 0.8906, 0.4288], ["N", 0.7006, 0.3212, 0.595], ["O", 0.422, 0.1184, 0.7658], ["N", 0.7054, 0.4782, 0.3946], ["O", 0.8074, 0.0384, 0.372], ["O", 0.912, 0.3003, 0.5472], ["O", 0.5113, 0.086, 0.4116], ["O", 0.6235, 0.6952, 0.6445], ["O", 0.42, 0.6554, 0.3842], ["Si", 0.5868, 0.4058, 0.8502], ["O", 0.9814, 0.6009, 0.7154], ["Si", 0.7147, 0.3471, 0.6568], ["O", 0.8073, 0.7458, 0.3596], ["N", 0.1674, 0.6787, 0.2384], ["H", 0.227, 0.7707, 0.221], ["H", 0.2511, 0.0283, 0.206], ["H", 0.5391, 0.6109, 0.2153], ["H", 0.188, 0.0743, 0.248], ["H", 0.4747, 0.4113, 0.9182], ["H", 0.9594, 0.4547, 0.9228], ["H", 0.5644, 0.0142, 0.8602], ["H", 0.9525, 0.0087, 0.9001]]}, "structure_after_r2scan": {"lattice_angstrom": [[11.0, 0.0, 0.0], [-5.5, 9.526, 0.0], [0.0, 0.0, 27.129]], "sites_fractional": [["Mo", 0.1565, 0.6604, 0.0607], ["S", 0.8234, 0.3274, 0.0044], ["S", 0.8218, 0.3259, 0.1192], ["Mo", 0.3235, 0.9936, 0.0604], ["S", 0.9893, 0.6608, 0.0039], ["S", 0.992, 0.6617, 0.1186], ["Mo", 0.157, 0.1607, 0.0613], ["S", 0.8229, 0.8265, 0.0041], ["S", 0.8237, 0.8271, 0.1192], ["Mo", 0.3228, 0.4934, 0.0616], ["S", 0.9898, 0.1602, 0.004], ["S", 0.9904, 0.1603, 0.119], ["Mo", 0.4904, 0.8271, 0.0611], ["S", 0.1566, 0.4929, 0.0038], ["S", 0.1558, 0.4946, 0.1185], ["Mo", 0.4911, 0.3272, 0.0612], ["S", 0.1557, 0.9936, 0.0035], ["S", 0.1576, 0.9936, 0.1184], ["Mo", 0.6572, 0.6602, 0.0616], ["S", 0.324, 0.3276, 0.004], ["S", 0.3243, 0.3268, 0.1188], ["Mo", 0.8232, 0.9934, 0.0615], ["S", 0.4902, 0.6596, 0.0041], ["S", 0.4898, 0.6605, 0.1189], ["Mo", 0.6559, 0.1593, 0.0612], ["S", 0.3239, 0.8266, 0.0031], ["S", 0.3234, 0.8275, 0.1181], ["Mo", 0.8242, 0.4947, 0.062], ["S", 0.4907, 0.1608, 0.0032], ["S", 0.4887, 0.1587, 0.1182], ["Mo", 0.9897, 0.8268, 0.0614], ["S", 0.6591, 0.4947, 0.0043], ["S", 0.6568, 0.4935, 0.1191], ["Mo", 0.9902, 0.3271, 0.0616], ["S", 0.6569, 0.9933, 0.0037], ["S", 0.6563, 0.9933, 0.1188], ["O", 0.0802, 0.4571, 0.7462], ["O", 0.3207, 0.8364, 0.3779], ["O", 0.5337, 0.6531, 0.7429], ["Si", 0.5615, 0.3846, 0.3724], ["Si", 0.6254, 0.6143, 0.7798], ["Si", 0.8411, 0.6204, 0.7032], ["O", 0.3867, 0.9636, 0.6867], ["O", 0.1221, 0.373, 0.6451], ["O", 0.045, 0.6153, 0.372], ["O", 0.2479, 0.4119, 0.3918], ["O", 0.3598, 0.3074, 0.2709], ["O", 0.1873, 0.7361, 0.6444], ["Al", 0.5073, 0.7187, 0.4427], ["Si", 0.9859, 0.6392, 0.48], ["Si", 0.8774, 0.3688, 0.5875], ["O", 0.3982, 0.1188, 0.5949], ["O", 0.2212, 0.7409, 0.7402], ["Si", 0.7098, 0.7568, 0.6004], ["Si", 0.2742, 0.416, 0.623], ["O", 0.7804, 0.2865, 0.265], ["Si", 0.5782, 0.0058, 0.3037], ["O", 0.7293, 0.4413, 0.8464], ["Si", 0.7426, 0.3876, 0.2332], ["O", 0.1377, 0.0105, 0.6346], ["O", 0.8496, 0.9279, 0.8825], ["Si", 0.4874, 0.9515, 0.3848], ["Si", 0.8592, 0.8206, 0.8444], ["Al", 0.5453, 0.2057, 0.5567], ["O", 0.759, 0.6341, 0.7486], ["O", 0.4502, 0.5478, 0.4784], ["O", 0.3303, 0.9734, 0.4814], ["O", 0.9858, 0.7293, 0.2915], ["Si", 0.377, 0.5244, 0.3593], ["Si", 0.2952, 0.1481, 0.6277], ["Al", 0.9534, 0.3322, 0.4815], ["Al", 0.4312, 0.3729, 0.4748], ["O", 0.6108, 0.2127, 0.6911], ["O", 0.5387, 0.5648, 0.2404], ["O", 0.1612, 0.4547, 0.4839], ["O", 0.4995, 0.4866, 0.3565], ["O", 0.7732, 0.9869, 0.4933], ["O", 0.9302, 0.4778, 0.459], ["O", 0.8628, 0.8987, 0.6127], ["Si", 0.1551, 0.7705, 0.3883], ["O", 0.874, 0.3439, 0.6536], ["O", 0.5332, 0.4581, 0.8977], ["O", 0.4594, 0.221, 0.852], ["O", 0.359, 0.1864, 0.6836], ["Al", 0.2065, 0.5498, 0.2556], ["O", 0.1567, 0.7343, 0.4518], ["Si", 0.4465, 0.1201, 0.7082], ["O", 0.001, 0.5342, 0.5874], ["O", 0.4927, 0.0615, 0.2752], ["O", 0.0421, 0.6429, 0.8108], ["O", 0.5509, 0.2877, 0.3277], ["O", 0.3143, 0.5222, 0.5771], ["O", 0.5809, 0.3092, 0.2226], ["Si", 0.7587, 0.8395, 0.502], ["O", 0.9685, 0.216, 0.2894], ["Al", 0.8669, 0.0408, 0.3091], ["O", 0.0342, 0.486, 0.2826], ["Si", 0.1148, 0.6984, 0.5913], ["Al", 0.4602, 0.2144, 0.2713], ["Si", 0.0094, 0.6255, 0.2548], ["O", 0.2566, 0.9505, 0.8361], ["Si", 0.4859, 0.6488, 0.6865], ["O", 0.6995, 0.725, 0.8247], ["O", 0.971, 0.9638, 0.3019], ["O", 0.9241, 0.711, 0.4417], ["O", 0.1075, 0.8798, 0.3685], ["O", 0.413, 0.7434, 0.6809], ["O", 0.2635, 0.4605, 0.2179], ["Al", 0.8824, 0.4739, 0.392], ["O", 0.2328, 0.7632, 0.5493], ["Si", 0.7831, 0.671, 0.4107], ["Al", 0.3195, 0.5583, 0.5156], ["Si", 0.3039, 0.7969, 0.6883], ["Si", 0.9152, 0.3237, 0.3004], ["N", 0.8581, 0.0589, 0.7321], ["O", 0.3256, 0.5278, 0.3021], ["Al", 0.4671, 0.1463, 0.4623], ["Al", 0.6654, 0.0497, 0.474], ["Si", 0.8718, 0.1988, 0.3978], ["O", 0.7764, 0.208, 0.4453], ["O", 0.7485, 0.635, 0.5891], ["O", 0.988, 0.498, 0.8978], ["N", 0.8741, 0.3246, 0.3601], ["O", 0.4899, 0.2795, 0.5103], ["Si", 0.1722, 0.3393, 0.4437], ["Al", 0.9006, 0.5542, 0.8619], ["Si", 0.4147, 0.0735, 0.8242], ["O", 0.0137, 0.7724, 0.587], ["Si", 0.9755, 0.838, 0.3293], ["O", 0.6949, 0.9777, 0.2819], ["O", 0.6439, 0.7738, 0.5486], ["O", 0.5308, 0.4568, 0.8003], ["O", 0.9802, 0.8877, 0.8022], ["N", 0.0046, 0.2395, 0.4363], ["O", 0.9323, 0.7313, 0.8711], ["O", 0.2514, 0.2775, 0.4752], ["Al", 0.0863, 0.8256, 0.8267], ["O", 0.2814, 0.0693, 0.2431], ["O", 0.4692, 0.2992, 0.422], ["O", 0.7311, 0.4855, 0.6714], ["N", 0.9234, 0.168, 0.7183], ["O", 0.5772, 0.1085, 0.5113], ["O", 0.2784, 0.2764, 0.6068], ["Si", 0.2887, 0.8174, 0.4933], ["Si", 0.0781, 0.6004, 0.7567], ["N", 0.8665, 0.5426, 0.2204], ["O", 0.3847, 0.4905, 0.6683], ["Si", 0.8615, 0.6726, 0.5427], ["O", 0.3818, 0.7342, 0.4888], ["Si", 0.3771, 0.4513, 0.2534], ["Si", 0.9891, 0.873, 0.6295], ["O", 0.5276, 0.0225, 0.8344], ["O", 0.8905, 0.8273, 0.5198], ["O", 0.6959, 0.7393, 0.4487], ["Al", 0.0166, 0.3616, 0.6922], ["O", 0.9328, 0.7713, 0.6767], ["O", 0.5621, 0.906, 0.4305], ["N", 0.7037, 0.318, 0.5929], ["O", 0.4338, 0.1149, 0.7662], ["N", 0.7262, 0.5007, 0.395], ["O", 0.8165, 0.0524, 0.3701], ["O", 0.9119, 0.2947, 0.5443], ["O", 0.5136, 0.0959, 0.4076], ["O", 0.6182, 0.72, 0.6491], ["O", 0.4428, 0.6753, 0.384], ["Si", 0.5641, 0.3902, 0.8497], ["O", 0.953, 0.5771, 0.7203], ["Si", 0.7123, 0.3366, 0.6547], ["O", 0.8305, 0.7687, 0.3626], ["N", 0.1802, 0.6928, 0.237], ["H", 0.2351, 0.776, 0.2148], ["H", 0.2783, 0.0204, 0.2131], ["H", 0.555, 0.6325, 0.2151], ["H", 0.2204, 0.1088, 0.2393], ["H", 0.4526, 0.4002, 0.9178], ["H", 0.9445, 0.4301, 0.9236], ["H", 0.5356, 0.9906, 0.8665], ["H", 0.926, 0.9832, 0.9045]]}, "definitions": "The barrier for holes is the channel's valence edge less the insulator's, and that for electrons is the insulator's conduction edge less the channel's. By our own rule, the glass's valence edge passes over one filled level for every 20 anions, which in oxides usually puts it 0.2 to 0.7 eV under the highest, and with nitrogen can put it further. Its conduction edge passes over up to as many empty levels that are spread over fewer than ten atoms.", "run_times": ["r²SCAN and HSE06 on the channel in our DFT code, 2 runs (3 to 12 atoms): 8 to 30 s each on 16 vCPUs (AMD EPYC, Intel Xeon).", "melt, quench and vibrations of the glass with PET-MAD, 6 runs (119 atoms): 1,341 to 2,160 s each on 4 vCPUs (AMD EPYC, Intel Xeon).", "r²SCAN relaxation of the glass in our DFT code, 6 runs (119 atoms): 107 to 405 s each on 16 vCPUs (AMD EPYC, Intel Xeon).", "levels of the glass in our DFT code, once with HSE06 and twice with dielectric-dependent PBE0, 6 runs (119 atoms): 224 to 442 s each on 16 vCPUs (AMD EPYC, Intel Xeon).", "melt and quench of the film with PET-MAD, 16 runs (142 atoms): 2,195 to 3,516 s each on 4 vCPUs (AMD EPYC).", "relaxation of the sheet on the film with PET-MAD and D3, 16 runs (178 atoms): 545 to 875 s each on 4 vCPUs (AMD EPYC).", "r²SCAN+rVV10 relaxation of the stack in our DFT code, 16 runs (178 atoms): 58 to 179 s each on 16 vCPUs (AMD EPYC, Intel Xeon)."]}